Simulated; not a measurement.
{"material": "K₀.₅Ag₀.₅NbO₃/Sr₀.₅Pb₀.₅Ti₀.₂₅Ge₀.₇₅O₃ on SrTiO₃(001)", "family": "junctions of perovskite oxides", "design": {"substrate": "SrTiO3", "face": "001", "first": "K0.5Ag0.5NbO3", "second": "Sr0.5Pb0.5Ti0.25Ge0.75O3"}, "junction": "K₀.₅Ag₀.₅NbO₃/Sr₀.₅Pb₀.₅Ti₀.₂₅Ge₀.₇₅O₃ on SrTiO₃(001)", "structure": "perovskite", "substrate": "SrTiO₃", "face": "(001)", "method": {"program": "dft", "version": "0.2.0 for most permittivities and relaxations of superlattices", "settings": "PAW at 520 eV. Each layer is relaxed in r²SCAN as a strained bulk crystal. Its band edges are those of a dielectric-dependent hybrid, which is PBE0 with its share of exact exchange set once to the inverse of the layer's electronic permittivity in r²SCAN. r²SCAN adds the shifts from a finer k-mesh and from spin–orbit coupling. The potentials at the atoms of an r²SCAN superlattice line up the two layers, whose middles are held while the interfaces relax, and the barriers are the mean of its two interfaces'."}, "check_against_measurements": {"summary": "The barrier for holes was compared with five measured junctions (Schafranek et al., 2011; Treske et al., 2015; Baniecki et al., 2017; Kim et al., 2019; Hoffmann et al., 2026), which are too few for a verdict. Two of the five are photoemission values that their authors think 0.3 and 0.4 eV too small, and two more junctions were left out since laboratories disagree. Its mean error was 0.58 eV in a value, more than the measured values' mean size of 0.34 eV, and 0.43 eV in a change between two junctions, which beats predicting no change (0.73 eV) only through one of the five. Two barriers calculated as 1.1 eV were measured as 0.16 and 0.30 eV, and one calculated as −0.54 eV as 0.15 eV. HSE06, which hadn't been chosen beforehand, did better on the same five, with 0.37 eV in a value and 0.16 eV in a change. The barrier for electrons did worse than predicting no change, with a mean error of 1.2 eV on six junctions, whose values were derived from valence offsets and gaps, or from tunnelling fits that their authors call underestimates (Kim et al., 2017 and 2019; Cho et al., 2021). Alloys and the gaps are unchecked.", "properties": {"barrier for holes": {"bar": "missed, with too few cases, an error in a change of 0.43 eV, against a bar of 0.35 and 0.73 for predicting no change, and an error in a value of 0.58 eV, against a bar of 0.17", "least_change_taken_as_resolved": "0.75 eV"}}, "failed": {"barrier for electrons": "an error in a change of 0.83 eV, against a bar of 0.13 and 0.27 for predicting no change"}}, "warnings": "An alloy is one small ordered cell, the interfaces are undoped, and the atoms don't vibrate. Whether a layer could be grown, or would relax its strain, separate or take another structure, is untested. Each bulk layer keeps a centre of inversion, so a ferroelectric is calculated unpolarised. The superlattice's free planes can polarise. In five junctions with a titanate, barring their moves in the plane changed the r²SCAN line-up by up to 0.05 eV. Relaxed in the DFT code's r²SCAN, eleven alloys' lattice constants lay from 0.1% below to 0.8% above the interpolated ones, so an alloy's strains can be out by that much. Two B cations in equal amounts are in rock-salt order, whose gap may be far from a random alloy's. The layers share an AO plane at one interface and a BO₂ plane at the other, and the barriers are the mean of the two. Those planes leave no charge even where the cations' valences differ, so any electron gas is left out.", "definitions": "The barrier for electrons is the second layer's conduction edge less the first's, and that for holes is the first's valence edge less the second's. Of the four methods, the last is the result, and the only one that the check against measurements speaks of. The substrate only sets the lattice in the plane. Strain is positive under tension, against a lattice that in an alloy is interpolated linearly between calculated ones.", "barriers_from_the_first_layer_into_the_second_eV": {"r²SCAN": {"electrons": 0.897, "holes": -0.342}, "HSE06": {"electrons": 0.963, "holes": -0.643}, "dielectric-dependent hybrid": {"electrons": 0.966, "holes": -0.389}, "that hybrid with spin–orbit coupling": {"electrons": 0.95, "holes": -0.358}}, "calculated_alignment": "staggered (type II)", "layers": [{"material": "K₀.₅Ag₀.₅NbO₃", "is_an_ordered_model_of_an_alloy": true, "strains_along_the_cell_vectors_in_the_plane_percent": [-1.41, -1.41], "principal_strains_in_the_plane_percent": [-1.41, -1.41], "strain_along_the_growth_percent": 0.94, "mean_bonds_A": {"Nb–O": 1.982}, "mean_B_O_B_angles_degrees": {"in the plane": 165.8, "across the plane": 168.6}, "electronic_permittivity_r2scan": 6.3, "share_of_exact_exchange": 0.159, "orbitals_of_the_edges_r2scan": {"valence": {"O 2p": 0.47, "Ag 4d": 0.529}, "conduction": {"Nb 4d": 1.0}}, "gap_eV": {"r²SCAN": 1.689, "HSE06": 2.682, "dielectric-dependent hybrid": 2.632, "that hybrid with spin–orbit coupling": 2.588}, "structure_before_relaxing_A": {"symbols": ["O", "O", "O", "O", "O", "O", "O", "O", "O", "O", "O", "O", "Nb", "Nb", "Nb", "Nb", "K", "Ag", "K", "Ag"], "cell": [[5.524, 0.0, 0.0], [0.0, 5.524, 0.0], [0.0, 0.0, 7.991801]], "positions": [[1.2429, 1.5191, -0.199791], [4.0049, 1.2429, 0.199791], [1.5191, 4.2811, -0.199791], [4.2811, 4.0049, 0.199791], [0.276206, 0.0, 1.99795], [2.485794, 2.762, 1.99795], [1.2429, 1.5191, 4.195691], [4.0049, 1.2429, 3.796109], [1.5191, 4.2811, 4.195691], [4.2811, 4.0049, 3.796109], [-0.276206, 0.0, 5.99385], [3.038206, 2.762, 5.99385], [0.0, 0.0, 0.0], [2.762, 2.762, 0.0], [0.0, 0.0, 3.9959], [2.762, 2.762, 3.9959], [2.762, 0.0, 1.99795], [0.0, 2.762, 1.99795], [2.762, 0.0, 5.99385], [0.0, 2.762, 5.99385]]}, "structure_after_relaxing_A": {"symbols": ["O", "O", "O", "O", "O", "O", "O", "O", "O", "O", "O", "O", "Nb", "Nb", "Nb", "Nb", "K", "Ag", "K", "Ag"], "cell": [[5.524, 0.0, 0.0], [0.0, 5.524, 0.0], [0.0, 0.0, 7.998595]], "positions": [[1.240899, 1.521101, 7.789851], [4.001906, 1.239904, -8e-06], [1.522094, 4.284096, 7.998603], [4.283101, 4.002899, 0.208744], [0.102548, 0.170794, 1.999649], [2.591275, 2.6594, 1.999649], [1.240899, 1.521101, 4.208041], [4.001906, 1.239904, 3.999306], [1.522094, 4.284096, 3.999289], [4.283101, 4.002899, 3.790554], [5.421452, -0.170794, 5.998946], [2.932725, 2.8646, 5.998946], [-0.0, -0.0, 0.0], [2.762, 2.762, 0.0], [-0.0, -0.0, 3.999297], [2.762, 2.762, 3.999297], [2.789783, -0.027762, 1.999649], [0.019536, 2.742438, 1.999649], [2.734217, 0.027762, 5.998946], [-0.019536, 2.781562, 5.998946]]}}, {"material": "Sr₀.₅Pb₀.₅Ti₀.₂₅Ge₀.₇₅O₃", "is_an_ordered_model_of_an_alloy": true, "strains_along_the_cell_vectors_in_the_plane_percent": [1.56, 1.56], "principal_strains_in_the_plane_percent": [1.56, 1.56], "strain_along_the_growth_percent": -1.15, "mean_bonds_A": {"Ti–O": 1.975, "Ge–O": 1.923}, "mean_B_O_B_angles_degrees": {"in the plane": 178.6, "across the plane": 179.8}, "electronic_permittivity_r2scan": 5.3, "share_of_exact_exchange": 0.189, "orbitals_of_the_edges_r2scan": {"valence": {"O 2p": 0.665, "Ge 4p": 0.011, "Pb 6s": 0.32}, "conduction": {"O 2s": 0.151, "O 2p": 0.207, "Ti 4s": 0.025, "Ti 3d": 0.053, "Ge 4s": 0.554}}, "gap_eV": {"r²SCAN": 2.244, "HSE06": 3.002, "dielectric-dependent hybrid": 3.208, "that hybrid with spin–orbit coupling": 3.18}, "structure_before_relaxing_A": {"symbols": ["O", "O", "O", "O", "O", "O", "O", "O", "O", "O", "O", "O", "Ti", "Ge", "Ge", "Ge", "Sr", "Pb", "Sr", "Pb"], "cell": [[5.524, 0.0, 0.0], [0.0, 5.524, 0.0], [0.0, 0.0, 7.620764]], "positions": [[1.2429, 1.5191, -0.190517], [4.0049, 1.2429, 0.190517], [1.5191, 4.2811, -0.190517], [4.2811, 4.0049, 0.190517], [0.276203, 0.0, 1.905191], [2.485797, 2.762, 1.905191], [1.2429, 1.5191, 4.000899], [4.0049, 1.2429, 3.619865], [1.5191, 4.2811, 4.000899], [4.2811, 4.0049, 3.619865], [-0.276203, 0.0, 5.715573], [3.038203, 2.762, 5.715573], [0.0, 0.0, 0.0], [2.762, 2.762, 0.0], [0.0, 0.0, 3.810382], [2.762, 2.762, 3.810382], [2.762, 0.0, 1.905191], [0.0, 2.762, 1.905191], [2.762, 0.0, 5.715573], [0.0, 2.762, 5.715573]]}, "structure_after_relaxing_A": {"symbols": ["O", "O", "O", "O", "O", "O", "O", "O", "O", "O", "O", "O", "Ti", "Ge", "Ge", "Ge", "Sr", "Pb", "Sr", "Pb"], "cell": [[5.524, 0.0, 0.0], [0.0, 5.524, 0.0], [-0.000186, 3.3e-05, 7.603549]], "positions": [[1.424041, 1.387587, 7.601154], [4.099819, 1.387548, 0.001276], [1.423995, 4.136485, 7.602273], [4.099773, 4.136446, 0.002396], [0.002578, 0.000713, 1.947566], [2.758291, 2.760972, 1.921748], [1.397816, 1.367526, 3.80462], [4.126003, 1.367658, 3.800294], [1.39781, 4.156376, 3.803255], [4.125998, 4.156508, 3.798929], [5.521236, -0.00068, 5.655983], [2.765523, 2.763062, 5.681801], [0.0, 0.0, 0.0], [2.762, 2.762, 0.0], [-9.3e-05, 1.7e-05, 3.801775], [2.761907, 2.762017, 3.801775], [2.761578, 0.000134, 1.918819], [0.000306, 2.762215, 1.937246], [2.762235, -0.000101, 5.684731], [-0.000492, 2.761818, 5.666303]]}}], "superlattice": {"thicknesses_A": {"K₀.₅Ag₀.₅NbO₃": 22.0, "Sr₀.₅Pb₀.₅Ti₀.₂₅Ge₀.₇₅O₃": 24.7}, "atoms_held": [1, 3, 6, 8, 11, 14, 17, 20, 23, 26, 29, 31, 34, 36, 39, 42, 45, 48, 51, 53, 56, 59, 63, 66, 70, 73, 76, 79, 82, 85, 89, 92, 95, 98, 102, 105, 108, 111, 115, 118], "structure_before_relaxing_A": {"symbols": ["O", "O", "O", "O", "O", "O", "O", "O", "O", "O", "O", "O", "O", "O", "O", "O", "O", "O", "O", "O", "O", "O", "O", "O", "O", "O", "O", "O", "O", "O", "O", "O", "O", "Nb", "Nb", "Nb", "Nb", "Nb", "Nb", "Nb", "Nb", "Nb", "Nb", "Nb", "K", "K", "K", "Ag", "Ag", "Ag", "K", "K", "Ag", "Ag", "Ag", "O", "O", "O", "O", "O", "O", "O", "O", "O", "O", "O", "O", "O", "O", "O", "O", "O", "O", "O", "O", "O", "O", "O", "O", "O", "O", "O", "O", "O", "O", "O", "O", "O", "O", "O", "O", "O", "O", "O", "Ti", "Ti", "Ti", "Ge", "Ge", "Ge", "Ge", "Ge", "Ge", "Ge", "Ge", "Ge", "Ge", "Sr", "Sr", "Sr", "Pb", "Pb", "Pb", "Sr", "Sr", "Sr", "Sr", "Pb", "Pb", "Pb"], "cell": [[5.524, 0.0, 0.0], [0.0, 5.524, 0.0], [-0.000604, 0.000107, 46.70767]], "positions": [[1.240294, 1.521208, 46.498927], [1.240899, 1.521101, 7.789851], [1.240899, 1.521101, 15.788446], [4.001906, 1.239904, 7.998587], [4.001906, 1.239904, 15.997182], [1.522094, 4.284096, 8e-06], [1.522094, 4.284096, 7.998603], [1.522094, 4.284096, 15.997198], [4.283101, 4.002899, 8.207339], [4.283101, 4.002899, 16.205934], [0.102548, 0.170794, 1.999649], [0.102548, 0.170794, 9.998244], [0.102548, 0.170794, 17.996839], [2.591275, 2.6594, 1.999649], [2.591275, 2.6594, 9.998244], [2.591275, 2.6594, 17.996839], [1.240899, 1.521101, 4.208041], [1.240899, 1.521101, 12.206636], [1.240899, 1.521101, 20.205231], [4.001906, 1.239904, 3.999306], [4.001906, 1.239904, 11.997901], [4.001906, 1.239904, 19.996496], [1.522094, 4.284096, 3.999289], [1.522094, 4.284096, 11.997884], [1.522094, 4.284096, 19.996479], [4.283101, 4.002899, 3.790554], [4.283101, 4.002899, 11.789149], [4.283101, 4.002899, 19.787744], [5.421452, 5.353206, 5.998946], [5.421452, 5.353206, 13.997541], [2.932725, 2.8646, 5.998946], [2.932725, 2.8646, 13.997541], [2.932725, 2.8646, 21.996136], [-0.0, 0.0, 0.0], [-0.0, 5.524, 7.998595], [-0.0, 5.524, 15.99719], [2.762, 2.762, 7.998595], [2.762, 2.762, 15.99719], [-0.0, 5.524, 3.999297], [-0.0, 5.524, 11.997892], [-0.0, 5.524, 19.996487], [2.762, 2.762, 3.999297], [2.762, 2.762, 11.997892], [2.762, 2.762, 19.996487], [2.789783, 5.496238, 1.999649], [2.789783, 5.496238, 9.998244], [2.789783, 5.496238, 17.996839], [0.019536, 2.742438, 1.999649], [0.019536, 2.742438, 9.998244], [0.019536, 2.742438, 17.996839], [2.734217, 0.027762, 5.998946], [2.734217, 0.027762, 13.997541], [5.504464, 2.781562, 5.998946], [5.504464, 2.781562, 13.997541], [5.504464, 2.781562, 21.996136], [1.424181, 1.387562, 23.894628], [1.423995, 1.387595, 31.498177], [1.423809, 1.387628, 39.101726], [4.099773, 1.387556, 23.898299], [4.099587, 1.387589, 31.501848], [4.099401, 1.387622, 39.105397], [4.099819, 1.387548, 0.001276], [1.424135, 4.13646, 23.895747], [1.423949, 4.136493, 31.499296], [1.423763, 4.136526, 39.102845], [4.099727, 4.136454, 23.899419], [4.099541, 4.136487, 31.502968], [4.099355, 4.13652, 39.106517], [4.099773, 4.136446, 0.002396], [0.002532, 0.000721, 25.844589], [0.002346, 0.000754, 33.448138], [0.00216, 0.000787, 41.051687], [2.758245, 2.76098, 25.818771], [2.758059, 2.761013, 33.42232], [2.757873, 2.761046, 41.025869], [1.39777, 1.367534, 27.701643], [1.397584, 1.367567, 35.305192], [1.397398, 1.3676, 42.908741], [4.125957, 1.367666, 27.697317], [4.125771, 1.367699, 35.300866], [4.125585, 1.367732, 42.904415], [1.397764, 4.156384, 27.700278], [1.397578, 4.156417, 35.303827], [1.397392, 4.15645, 42.907376], [4.125952, 4.156516, 27.695952], [4.125766, 4.156549, 35.299501], [4.12558, 4.156582, 42.90305], [5.521376, 5.523295, 21.949457], [5.52119, 5.523328, 29.553006], [5.521004, 5.523361, 37.156555], [5.520818, 5.523394, 44.760104], [2.765477, 2.76307, 29.578824], [2.765291, 2.763103, 37.182373], [2.765105, 2.763136, 44.785922], [-4.6e-05, 5.524008, 23.897023], [-0.000232, 5.524041, 31.500572], [-0.000418, 5.524074, 39.104121], [2.761954, 2.762008, 23.897023], [2.761768, 2.762041, 31.500572], [2.761582, 2.762074, 39.104121], [2.762, 2.762, -0.0], [-0.000139, 5.524025, 27.698798], [-0.000325, 5.524058, 35.302347], [-0.000511, 5.524091, 42.905896], [2.761861, 2.762025, 27.698798], [2.761675, 2.762058, 35.302347], [2.761489, 2.762091, 42.905896], [2.761532, 0.000142, 25.815842], [2.761346, 0.000175, 33.419391], [2.76116, 0.000208, 41.02294], [0.00026, 2.762223, 25.834269], [7.4e-05, 2.762256, 33.437818], [-0.000112, 2.762289, 41.041367], [2.762375, 5.523874, 21.978205], [2.762189, 5.523907, 29.581754], [2.762003, 5.52394, 37.185303], [2.761817, 5.523973, 44.788852], [5.523462, 2.761826, 29.563326], [5.523276, 2.761859, 37.166875], [5.52309, 2.761892, 44.770424]]}, "structure_after_relaxing_A": {"symbols": ["O", "O", "O", "O", "O", "O", "O", "O", "O", "O", "O", "O", "O", "O", "O", "O", "O", "O", "O", "O", "O", "O", "O", "O", "O", "O", "O", "O", "O", "O", "O", "O", "O", "Nb", "Nb", "Nb", "Nb", "Nb", "Nb", "Nb", "Nb", "Nb", "Nb", "Nb", "K", "K", "K", "Ag", "Ag", "Ag", "K", "K", "Ag", "Ag", "Ag", "O", "O", "O", "O", "O", "O", "O", "O", "O", "O", "O", "O", "O", "O", "O", "O", "O", "O", "O", "O", "O", "O", "O", "O", "O", "O", "O", "O", "O", "O", "O", "O", "O", "O", "O", "O", "O", "O", "O", "Ti", "Ti", "Ti", "Ge", "Ge", "Ge", "Ge", "Ge", "Ge", "Ge", "Ge", "Ge", "Ge", "Sr", "Sr", "Sr", "Pb", "Pb", "Pb", "Sr", "Sr", "Sr", "Sr", "Pb", "Pb", "Pb"], "cell": [[5.524, 0.0, 0.0], [0.0, 5.524, 0.0], [-0.000604, 0.000107, 46.70767]], "positions": [[1.422749, 1.392626, 46.642705], [1.240899, 1.521101, 7.789851], [1.205919, 1.547081, 15.778751], [4.001906, 1.239904, 7.998587], [3.966705, 1.224777, 16.003092], [1.417755, 4.120855, -0.008983], [1.522094, 4.284096, 7.998603], [1.493883, 4.279617, 16.002106], [4.283101, 4.002899, 8.207339], [4.254696, 4.020465, 16.202737], [0.054542, 0.070619, 2.015941], [0.102548, 0.170794, 9.998244], [0.102021, 0.182307, 17.991429], [2.674539, 2.712413, 1.964223], [2.591275, 2.6594, 9.998244], [2.581829, 2.664225, 18.004569], [1.252446, 1.488868, 4.14084], [1.240899, 1.521101, 12.206636], [1.246331, 1.525946, 20.197314], [3.984982, 1.186229, 3.993706], [4.001906, 1.239904, 11.997901], [3.953919, 1.149847, 20.047113], [1.536789, 4.264567, 3.997554], [1.522094, 4.284096, 11.997884], [1.646194, 4.36956, 20.04915], [4.339709, 3.945143, 3.832624], [4.283101, 4.002899, 11.789149], [4.381584, 3.907056, 19.768591], [5.427352, 5.348832, 6.003982], [5.421452, 5.353206, 13.997541], [2.918358, 2.8469, 5.995977], [2.932725, 2.8646, 13.997541], [2.902571, 2.855286, 21.978662], [0.00295, -0.0002, 0.11028], [-0.0, 5.524, 7.998595], [0.070558, 5.530953, 15.982792], [2.762, 2.762, 7.998595], [2.838952, 2.748353, 16.007975], [-0.021813, 5.597576, 4.060992], [-0.0, 5.524, 11.997892], [-0.059392, 5.476882, 19.978686], [2.776962, 2.84357, 3.925015], [2.762, 2.762, 11.997892], [2.693539, 2.749841, 20.021513], [2.765352, 5.529602, 1.963104], [2.789783, 5.496238, 9.998244], [2.794727, 5.487119, 17.985004], [0.029257, 2.776758, 1.93173], [0.019536, 2.742438, 9.998244], [0.034193, 2.721923, 17.98535], [2.72598, 0.039181, 6.002305], [2.734217, 0.027762, 13.997541], [5.510841, 2.781684, 5.993306], [5.504464, 2.781562, 13.997541], [5.50761, 2.731244, 22.14617], [1.426063, 1.403457, 23.808952], [1.423995, 1.387595, 31.498177], [1.421744, 1.385787, 39.093296], [4.094857, 1.381101, 23.906928], [4.099587, 1.387589, 31.501848], [4.097978, 1.385798, 39.106865], [4.105307, 1.400162, -0.003844], [1.434286, 4.15406, 23.903454], [1.423949, 4.136493, 31.499296], [1.421781, 4.135202, 39.10529], [4.084413, 4.16167, 23.994626], [4.099541, 4.136487, 31.502968], [4.09786, 4.13508, 39.118651], [4.110308, 4.113593, 0.054911], [0.0419, 0.037815, 25.850052], [0.002346, 0.000754, 33.448138], [0.015639, 0.013717, 41.053929], [2.706729, 2.712882, 25.819626], [2.758059, 2.761013, 33.42232], [2.739887, 2.742251, 41.029605], [1.39587, 1.367604, 27.742859], [1.397584, 1.367567, 35.305192], [1.398252, 1.368162, 42.94577], [4.124374, 1.367091, 27.699762], [4.125771, 1.367699, 35.300866], [4.124631, 1.369048, 42.909657], [1.396592, 4.154159, 27.704178], [1.397578, 4.156417, 35.303827], [1.397912, 4.157491, 42.910162], [4.121862, 4.156232, 27.6623], [4.125766, 4.156549, 35.299501], [4.124746, 4.156306, 42.872964], [5.439335, 5.38659, 21.937247], [5.507613, 5.510545, 29.554283], [5.521004, 5.523361, 37.156555], [5.490763, 5.501041, 44.754403], [2.779515, 2.776872, 29.580873], [2.765291, 2.763103, 37.182373], [2.802041, 2.799658, 44.802522], [-0.03203, 5.490179, 23.903382], [-0.000232, 5.524041, 31.500572], [0.002782, 5.528789, 39.102572], [2.76051, 2.764854, 23.900958], [2.761768, 2.762041, 31.500572], [2.761274, 2.762014, 39.106847], [2.75717, 2.754741, 0.062931], [0.000833, 5.520303, 27.700846], [-0.000325, 5.524058, 35.302347], [-0.002892, 5.522221, 42.905218], [2.761081, 2.758778, 27.701283], [2.761675, 2.762058, 35.302347], [2.76031, 2.763484, 42.91797], [2.748944, 0.006522, 25.835666], [2.761346, 0.000175, 33.419391], [2.760054, 0.002156, 41.024337], [0.015845, 2.737887, 25.812951], [7.4e-05, 2.762256, 33.437818], [-0.001298, 2.767495, 41.036598], [2.727, 5.542449, 22.102486], [2.763808, 5.520848, 29.585112], [2.762003, 5.52394, 37.185303], [2.762927, 5.517752, 44.784773], [5.522682, 2.759461, 29.556979], [5.523276, 2.761859, 37.166875], [5.512031, 2.755572, 44.753754]]}}, "run_times": ["r²SCAN relaxation of a strained layer in the DFT code, 4 runs (20 atoms): 23 to 53 s each on 16 vCPUs (AMD EPYC, Intel Xeon).", "r²SCAN bands and permittivity of a strained layer in the DFT code, 2 runs (20 atoms): 45 to 120 s each on 16 vCPUs (AMD EPYC, Intel Xeon).", "r²SCAN, HSE06, dielectric-dependent hybrid and spin–orbit levels of a strained layer in the DFT code, 2 runs (20 atoms): 90 to 235 s each on 16 vCPUs (AMD EPYC, Intel Xeon).", "r²SCAN relaxation of the superlattice (120 atoms): 478 s on 16 vCPUs (Intel Xeon)."]}